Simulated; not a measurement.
{"formula": "TiTe2", "space_group": "R-3m", "property": "plasma frequency and Fermi velocity", "method": {"name": "r²SCAN+rVV10", "program": "The DFT code and BoltzTraP2 26.3.1", "known_error": "In our tests on 28 metals, its plasma frequencies missed the measured ones by 13% in the median and were mostly too high, most of all in the magnets Fe and FeSn, at 1.7 and 2.6 times the measured."}, "notes": ["BoltzTraP2 interpolated the bands from 1657 irreducible k-points. The sums over the Fermi surface are at 300 K, without spin–orbit coupling. The plasma frequency is Drude's, unscreened. All electrons are taken to have one mean free path λ, which isn't calculated. Correlations that make electrons heavier are left out."], "caution": "The crystal's structure or ground state is in some doubt; see the notes after the results.", "values": {"plasma_frequency_eV": 2.66, "rms_fermi_velocity_1e5_m_per_s": 4.3, "resistivity_times_mean_free_path_1e-16_ohm_m2": 32.8, "lowest_plasma_frequency_eV": 0.82, "highest_plasma_frequency_eV": 3.2, "resistivity_times_mean_free_path_along_best_axis_1e-16_ohm_m2": 23.1, "resistivity_times_mean_free_path_along_worst_axis_1e-16_ohm_m2": 211}, "structure": {"cell": {"a": 3.766, "c": 20.709}, "sites": [["Ti", "3a", 0, 0, 0], ["Te", "6c", 0, 0, 0.2507]], "relaxed_in": "r²SCAN+rVV10", "starting_structure": "a calculated one from the Alexandria database"}, "ground_state": {"method": "r²SCAN+rVV10", "program": "dft", "energy_above_hull_meV_per_atom": 12, "magnetic_order": "none"}, "notes_on_the_results": {"notes": ["The plasma frequency is 3.20 eV in the ab plane and 0.82 along c, with a root mean square of 2.66. On their own k-mesh, these sums have 0.41 states per eV and atom at the Fermi level.", "The resistivity times λ is 23.1 × 10⁻¹⁶ Ω m² in the ab plane and 211 along c, with a harmonic mean of 32.8.", "The remaining notes are on the crystal's structure and ground state.", "The crystal's relaxation began in space group C2/m with 3 atoms in the primitive cell, and ended within 0.03 Å of the higher symmetry of space group R-3m.", "The crystal lies 12 meV per atom above another structure of this formula, in space group P-3m1."]}, "run_times": {"this_property": ["r²SCAN+rVV10 single point with band energies, 3 runs (3 atoms, 540 k-points): from 19 s (bands at 320 k-points) to 22 s (bands at 242 k-points) on 4 vCPUs (AMD EPYC), summing to 62 s.", "r²SCAN+rVV10 single point with band energies, 2 runs (3 atoms, 540 k-points): 11 s (bands at 1,657 k-points) and 19 s (bands at 621 k-points) on 16 vCPUs (AMD EPYC).", "BoltzTraP2, band interpolation and Boltzmann transport, 3 runs (3 atoms, 4 bands): from 5 s (242 irreducible k-points) to 12 s (1,657 irreducible k-points) on 4 vCPUs (Intel Xeon), summing to 24 s.", "Together these used 14 vCPU-minutes."]}}